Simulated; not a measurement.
{"formula": "NbO2", "space_group": "I4_1/a", "property": "point defect", "of": {"defect": "F on O's site", "site": ["O", "16f", 0.1027, 0.4012, 0.0078]}, "method": {"name": "r²SCAN supercell at one k-point, searched from several starting structures in PBEsol, relaxed in VASP, given its energies by single points in our DFT code, corrected for its size, and set against HSE06's band edges", "program": "VASP 6.6.1 for the supercells' structures, with our DFT code for their energies, our DFT code for the band edges and the permittivity, and pydefect 0.10.1 for the correction", "known_error": "Twenty donors' levels were 0.15 eV from measured ones on average, but the seven deeper than 0.1 eV were 0.4 off and the worst 1.4; formation energies were 0.5 eV off for Schottky and Frenkel pairs, nearly all in halides, and a like calculation of neutral oxygen vacancies was 0.8 eV off. All those tests but the oxygen vacancies' had VASP's energies for the supercells, and not our DFT code's. The cells weren't relaxed again in our DFT code, which would usually change the energies only slightly."}, "notes": ["Charges from +1 to −1 were calculated, in a supercell of 72 atoms whose images lie 9.7 Å apart. There, at one mean-value k-point, away from Γ, VASP relaxed eleven defect structures with PBEsol, and then, with r²SCAN, the best at each charge that the defect held. A relaxation stops, often at its first step in the second functional, once it is predicted to gain under 4 meV more in the first or 8 meV in the second, and that gain is counted. One that runs out of steps may have up to 50 meV left. The size correction (after Kumagai and Oba) uses a static permittivity of 21 to 32 by axis. Of two sites it is on the one that is lowest at a charge of +1, by 0.41 eV in PBEsol. Its other charges were started only there, and on another site its levels may differ.", "Only the nearest neighbours are listed, so longer bonds may be left out.", "The remaining notes are on the crystal's structure and ground state.", "A crystal with this formula and space group has been made, but this one began from another, predicted structure, and needn't have the same arrangement of atoms."], "caution": "Some of these results are doubtful; see the notes after them.", "values": {"host_band_gap_eV": 1.28, "stable_charges": [1, 0], "further_charges_may_be_stable": true, "transition_levels": [{"charges": "+1/0", "above_valence_band_eV": 1.27, "below_conduction_band_eV": 0.01, "kind": "shallow donor"}], "formation_energy_with_fermi_level_at_valence_band_top_eV": {"+1": -0.64, "0": 0.62}, "formation_energy_with_fermi_level_in_mid_gap_eV": 0.0, "growth_for_these_energies": {"favours_the_defect": "most", "chemical_potentials_from_elements_at_0_K_eV": {"F": -4.07, "O": -3.82}, "in_equilibrium_with": ["solid Nb₂O₃ (structure by analogy)", "solid Nb₂O₃F₃ (structure by analogy)"]}}, "structure": {"origin_choice": 2, "cell": {"a": 9.688, "c": 5.991}, "sites": [["Nb", "16f", 0.0115, 0.0078, 0.2767], ["O", "16f", 0.1027, 0.4012, 0.0078], ["O", "16f", 0.1094, 0.3851, 0.4868]], "relaxed_in": "r²SCAN", "starting_structure": "a calculated one from the Open Quantum Materials Database"}, "ground_state": {"method": "r²SCAN", "program": "our DFT code", "energy_above_hull_meV_per_atom": 0, "magnetic_order": "none"}, "notes_on_the_results": {"notes": ["Aligned by the mean electrostatic potential, HSE06's valence-band top lies 0.45 eV below r²SCAN's, and its conduction-band bottom 0.33 eV above r²SCAN's, whose gap is 0.50 eV with the supercell's settings. Unless it is said below, a deep level stays put while those edges move, so its depth changes by that edge's shift.", "The formation energies and levels are from single points in our DFT code with r²SCAN, at the same k-point, on the structures that VASP relaxed: the perfect cell's and the defect's at a charge of +1. The elements' energies are our DFT code's too, as the chemical potentials are. The structures, the spins, the orbitals that decide which states count and the band masses are VASP's. So are r²SCAN's own gap and band edges above.", "The level (+1/0) is shallow: no deeper state of its electron was found by a search that began in PBEsol, and a hydrogen-like model with a calculated band mass of 0.72 free-electron masses binds it by roughly 0.013 eV.", "At a charge of +1, it has 3 Nb at 2.10 to 2.25 Å, where O had 3 Nb at 1.92 to 2.18 Å.", "At a charge of −1 the extra electrons spread widely from each of the search's usual starting structures that settled in PBEsol, whose conduction band lies too low. So four distorted starting structures were relaxed again at a k-point where that band lies 0.32 eV higher. None gave a settled structure with those electrons localised in the gap. A DX centre isn't ruled out.", "F₂ and O₂ are taken as no richer than at 1000 K and 1 bar, and all else is at 0 K. With the Fermi level less than 0.64 eV above the valence-band top its energy is below zero, so it would form until it had pushed the Fermi level back.", "The remaining notes are on the crystal's structure and ground state.", "At its size, the gap in r²SCAN is typically 20 to 40% too narrow, by our tests, and can be under half the real one."]}, "run_times": {"this_property": ["Our DFT code, r²SCAN single point (24 atoms, 32 k-points): 9 s on 4 vCPUs (AMD EPYC).", "Our DFT code, HSE06 single point with band energies (24 atoms, 81 k-points, bands at 2 k-points): 2.3 min on 16 vCPUs (AMD EPYC).", "Our DFT code, r²SCAN single point with band energies (24 atoms, 81 k-points, bands at 4 k-points): 13 s on 4 vCPUs (AMD EPYC).", "Our DFT code, r²SCAN DFPT Γ-point phonons, permittivity and Born charges with their ground state (24 atoms, 160 k-points, further k-points of its own for the field's response): 1.9 min on 16 vCPUs (AMD EPYC).", "pydefect, finite-size charge corrections, 10 runs: 2 to 3 s each on 4 vCPUs, summing to 26 s.", "Our DFT code, r²SCAN single point, 2 runs (72 atoms, 1 k-point): 30 s and 54 s (charged cell) on 4 vCPUs (Intel Xeon).", "Its runs, timed or not, include those on the perfect crystal, and any on an element, but not those behind its hull of competing phases."]}}